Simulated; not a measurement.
{"material": "amorphous B₅₉N₄₁ at 3.486 g/cm³", "nominal_atomic_percent": {"B": 59.0, "N": 41.0}, "how_its_cells_were_made": "Learned potentials (NEPs) cooled 6 melts of about 100 atoms (starting temperature 5100 to 6100 K) at 710 to 850 K/ps, at the stated density. Of several coolings of each, the amorphous one of lowest energy was annealed by the learned potential PET-MAD. The amorphous ones were 3 from NEP89. VASP, in r²SCAN+rVV10 without spin, then relaxed each glass's atoms at 0 K. Springs hindered gas molecules from forming while it was hot. The density is an input. So fast a quench leaves far more dangling bonds than a real film has, and the composition may really crystallise or unmix.", "cell": "Number 1 of 3. One cell's values scatter about the glass's.", "atoms_in_the_cell": {"B": 59, "N": 41}, "structure": {"method": "A learned potential's quench, last relaxed in r²SCAN+rVV10 by our DFT code.", "cubic_cell_side_angstrom": 8.327, "positions_angstrom": {"B": [[4.84, 3.86, 3.04], [3.4, 3.9, 0.62], [5.57, 6.75, 6.42], [1.01, 7.21, 4.7], [4.43, 6.97, 0.4], [1.97, 2.01, 0.39], [1.87, 5.82, 0.01], [0.36, 4.39, 4.21], [2.85, 8.25, 3.27], [2.22, 7.75, 0.97], [3.07, 2.37, 2.54], [1.91, 6.9, 6.96], [1.68, 5.18, 5.91], [3.33, 6.11, 2.42], [1.17, 1.54, 4.03], [0.43, 7.86, 0.98], [7.95, 4.29, 6.52], [5.54, 0.47, 7.94], [1.27, 3.9, 1.85], [4.89, 1.17, 3.48], [7.95, 2.65, 8.26], [6.77, 2.2, 3.16], [6.65, 0.66, 3.94], [3.06, 0.59, 7.38], [4.38, 0.63, 5.9], [3.37, 2.73, 4.95], [1.27, 6.26, 2.6], [2.47, 0.53, 5.68], [4.25, 2.62, 7.43], [6.36, 6.53, 3.24], [1.67, 2.63, 6.7], [5.18, 2.98, 1.57], [0.38, 0.67, 7.24], [2.69, 4.67, 3.69], [8.29, 2.56, 3.74], [5.15, 4.22, 5.88], [6.53, 2.13, 6.59], [7.32, 1.91, 5.05], [7.0, 6.39, 1.6], [8.19, 6.83, 3.39], [5.43, 5.27, 2.08], [1.48, 0.95, 1.54], [4.65, 0.49, 1.63], [7.26, 0.03, 5.36], [3.77, 5.09, 7.01], [5.19, 5.38, 3.82], [6.21, 4.3, 4.69], [6.69, 7.54, 0.44], [5.71, 2.61, 5.07], [8.3, 0.01, 4.09], [3.47, 6.76, 5.02], [8.11, 1.09, 2.99], [7.96, 6.68, 6.89], [5.45, 7.73, 3.93], [7.44, 3.94, 1.72], [7.08, 6.05, 4.69], [0.6, 4.85, 8.14], [7.15, 1.61, 0.94], [6.41, 4.73, 7.93]], "N": [[6.62, 2.67, 1.77], [5.31, 5.28, 6.89], [4.74, 7.53, 5.37], [2.06, 5.08, 2.35], [6.54, 4.99, 1.19], [1.14, 4.09, 6.78], [7.62, 1.09, 6.28], [0.24, 3.82, 0.77], [2.92, 2.03, 7.58], [6.04, 0.54, 0.94], [2.16, 1.22, 2.91], [0.01, 0.87, 1.61], [4.5, 1.7, 4.83], [1.79, 0.04, 6.89], [4.43, 1.84, 2.15], [2.44, 3.07, 1.39], [3.05, 5.02, 8.25], [6.91, 6.99, 5.85], [0.12, 3.85, 2.93], [2.98, 6.04, 6.23], [4.68, 3.36, 0.26], [2.38, 7.22, 2.33], [4.34, 8.22, 3.02], [2.44, 7.79, 4.63], [7.57, 4.69, 5.1], [7.03, 3.34, 7.28], [5.49, 7.36, 7.77], [4.44, 6.15, 1.51], [3.53, 8.13, 0.36], [1.64, 4.6, 4.63], [3.73, 5.81, 3.89], [8.03, 7.82, 7.99], [0.13, 6.68, 1.85], [5.97, 3.23, 3.78], [7.68, 5.4, 7.49], [3.45, 3.41, 3.59], [0.83, 6.49, 6.01], [5.21, 1.44, 6.99], [0.79, 1.99, 7.73], [3.89, 3.62, 6.17], [2.04, 1.94, 5.3]]}}, "density": {"method": "It's an input.", "g_per_cm3": 3.49}, "pressure": {"method": "The static pressure at that density, in r²SCAN+rVV10 by our DFT code.", "known_error": "It was within 1.5 GPa of VASP's in 19 films. It depends on the quench, and isn't a prediction of a deposited film's stress.", "caution": "Some of these results are doubtful; see the notes after them.", "gpa": 47.2, "notes_on_the_results": {"caution": ["At this density the quenched network is strongly compressed, so the values below aren't those of a film that is free of stress."]}}, "thermal_conductivity": {"method": "Calculated by the harmonic theory of Allen and Feldman, in r²SCAN+rVV10 without spin, by our plane-wave PAW DFT code. That relaxed the cell's atoms again at its volume, to 0.003 eV/Å, and found its force constants by perturbation theory, at 500 eV and the k-point (¼, ¼, ¼). They were interpolated to 4×4×4 wavevectors, with the long-ranged forces of the Born charges. A mode's diffusivity sums its couplings to the others by the heat flux, and we gave that sum's delta function a Gaussian's standard deviation of 2.8 meV, which is four spacings of the lower half of the modes. The modes have Bose–Einstein statistics, and the structure is frozen at every temperature. Anharmonicity, the long free paths of sound waves, any electrons' heat and a film's interfaces are left out.", "known_error": "It failed its check, and can read far too low. For 17 films of silicon nitride, silicon and carbon at room temperature, it gave a median 0.7 of the measured value, and 0.4 to 1.0 for eight in ten. It told them apart no better than one constant does. Hydrogenated silicon came out at a third of the measured value, and a bulk diamond-like carbon at under a tenth. Three carbon films read 0.8 to 1.5 at room temperature, and 0.4 to 0.9 at 100 K.", "cautions": ["Some of these results are doubtful; see the notes after them."], "at_300_k_w_per_m_k": 2.38, "along_x_y_and_z_at_300_k_w_per_m_k": [2.43, 2.24, 2.46], "by_temperature_w_per_m_k": {"100 K": 0.478, "150 K": 0.976, "200 K": 1.5, "250 K": 1.97, "300 K": 2.38, "400 K": 2.99, "500 K": 3.39, "600 K": 3.66}, "notes_on_the_results": {"cautions": ["In this cell, halving or doubling the Gaussian changes the value at 300 K by 14%.", "In this cell, halving or doubling the Gaussian changes the value at 100 K by 44%."]}}, "dielectric_response": {"method": "Perturbation theory in r²SCAN+rVV10 by our DFT code, on a shifted 2×2×2 mesh, with the ions' part from the harmonic modes at Γ. One soft mode can dominate that part in a cell.", "known_error": "These weren't checked against measurements, and defect levels in a quenched cell's gap can inflate them. In 16 cells the electronic constant was a median 7% above that of a method in VASP, and the static one 11%.", "electronic_dielectric_constant": 8.06, "static_dielectric_constant": 13.9, "mean_born_charges_e": {"B": 1.52, "N": -2.18}}, "notes_on_the_results": {"remarks": ["3 of the 6 melts ended with crystallites or stacked layers, and are left out."]}, "run_times": ["r²SCAN+rVV10 relaxation, perturbation theory with a field and Allen–Feldman sums in our DFT code (100 atoms): 285 s on 16 vCPUs (AMD EPYC)."]}